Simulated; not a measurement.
{"step": "HCOO* → CO2* + H*", "face": "Mo(110)", "about": "Part of a network of reactions for the thermal atomic layer deposition of Mo on itself. The slab was cut from the crystal at rev-vdW-DF2's lattice (a = 3.149 Å), and is 6.7 Å thick, with its lowest 50% of atoms held. In rev-vdW-DF2's tests of this slab with Cl, CO and an adatom, a finer k-mesh than the energies' moved an energy of adsorption by up to 0.03 eV (1.5%), a wider cell (where the site was the same) by 0.02 eV (0.8%), and more held layers by 0.02 eV (0.9%), where the percentages are of those energies' mean size. ", "method": "Plane-wave PAW DFT in our DFT code. rev-vdW-DF2 made the structures and vibrations, from starts that learned potentials proposed, and r²SCAN+rVV10, optB88-vdW and RPBE are single points on those structures. optB88-vdW is close kin to rev-vdW-DF2, so their agreement shows little, and RPBE has no dispersion, so it binds large fragments too weakly. A star marks what is adsorbed. Each fragment is alone in its cell on a clean face, where a film that grows is crowded and rough. Energies are electronic, with no zero-point energy unless they say so. The slab is Mo64, with its lowest 32 atoms held, in a cell of 1.12 nm² by 22.5 Å, with a dipole correction. Its k-mesh is 2×2 shifted for structures and 3×3 for energies, which are extrapolated from a Gaussian smearing of 0.2 eV. Each energy had a search for lower electronic states. rev-vdW-DF2's also tested for a magnet, and the other methods have spin only where it found one. Wavenumbers are with the slab held still, so by the reduced mass the stretch of a bond to one of its atoms is too low, by up to about half where that atom is much the lighter. Reactants and products are each at their lowest found, and apart, from runs that aren't among those timed here. Atoms count as bonded within 1.22 times the sum of their covalent radii plus 0.1 Å, and hollows of different stacking aren't told apart.", "search": "The learned potential PET-MAD began 18 scans and 40 guesses with the bonds half made, and refined the lowest, which it also tried at 24 other places. Another learned potential climbed from 32 copies of the lowest tops. DFT tried 2 of the lowest paths, and a lower one may exist. Moves between sites and conformers are taken to be faster than the step. One calculator jumped between all these structures, which is the likely cause of any warning on its trajectory's energy.", "known_errors": ["Against 15 barriers of small molecules on Ru, Rh, Ir and NiAl, derived from measurements (three are those of functionals that match molecular beams, one of them RPBE), the mean absolute error was 0.41 eV (46% of the mean size) in rev-vdW-DF2, 0.50 (55%) in r²SCAN+rVV10, 0.35 (39%) in optB88-vdW and 0.16 (18%) in RPBE. On average rev-vdW-DF2 put the 7 from the gas 0.56 eV (77%) too low, the 5 splittings on the surface 0.29 eV (31%) too low and the 3 recombinations 0.28 eV (22%) too high. In rev-vdW-DF2, 29 differences between them of over 0.2 eV (0.87 on average) were 58% off, and 86% had the right sign. So rev-vdW-DF2 missed our pass mark (0.2 eV and 25%, with differences under 50% off and 85% right in sign). RPBE met it. Trends between faces are barely tested. No measured case had a halogen, a precursor or a large ligand, or was on Mo or a silicide.", "A random 162 steps were searched again on PET-MAD alone, about three times as hard and from another seed. In rev-vdW-DF2 its top was over 0.1 eV lower (about 14% of a typical barrier) in 24, and that much higher in 11. Only 10 of the lower ones were converged saddles that lead to the products, and those were at most 0.5 eV lower.", "As a test of the program alone, VASP made r²SCAN+rVV10 single points on the same structures for 1099 steps of smaller fragments without spin. Its barriers differed from our DFT code's by a mean 0.004 eV (0.6% of their mean size), and by at most 0.03."], "outcome": "The top is a saddle that was converged on DFT's forces, with a negative curvature along its mode. DFT relaxations from its two sides gave the structures before and after it. Those could stop at 0.05 eV/Å, so either may be a shelf and no true minimum.", "top_above_the_reactants_eV": {"rev-vdW-DF2": 0.64, "r²SCAN+rVV10": 0.66, "optB88-vdW": 0.68, "RPBE": 0.57, "range": "0.11 eV, 17% of their mean size (0.04 eV without RPBE)"}, "reaction_energy_eV": {"rev-vdW-DF2": -0.12, "r²SCAN+rVV10": -0.16, "optB88-vdW": -0.09, "RPBE": -0.12, "range": "0.07 eV, 57% of their mean size (0.07 eV without RPBE)", "signs": "agree"}, "rates": {"about": "By transition-state theory, at kT/h over the highest in free energy of the top and the two sides, with no tunnelling, diffusion or count of equivalent paths. Where two fragments meet, a constant is per site, and is to be multiplied by both coverages. The adsorbate's atoms vibrate harmonically on a rigid slab, with imaginary modes and those under 50 cm⁻¹ raised to that, which understates the entropy of what is loosely bound.", "°C": [200, 300, 400], "forward": {"rev-vdW-DF2_zero_point_change_to_the_top_eV": -0.17, "rev-vdW-DF2_prefactor_over_the_top_at_300_°C_per_s": "1.2e+13", "log10_rate_constant_per_s": {"rev-vdW-DF2": [7.9, 8.9, 9.6], "r²SCAN+rVV10": [7.7, 8.7, 9.4], "optB88-vdW": [7.5, 8.5, 9.3], "RPBE": [8.7, 9.5, 10.1], "range": [1.2, 1.0, 0.8], "range_without_RPBE": [0.4, 0.4, 0.3]}}, "backward": {"rev-vdW-DF2_zero_point_change_to_the_top_eV": -0.02, "rev-vdW-DF2_prefactor_over_the_top_at_300_°C_per_s": "1.3e+13", "log10_rate_constant_per_s": {"rev-vdW-DF2": [5.2, 6.6, 7.6], "r²SCAN+rVV10": [4.6, 6.1, 7.2], "optB88-vdW": [5.1, 6.6, 7.6], "RPBE": [6.0, 7.3, 8.2], "range": [1.4, 1.2, 1.0], "range_without_RPBE": [0.6, 0.5, 0.4]}}}, "in_rev-vdW-DF2": {"apart": {"HCOO*": "O to 2 Mo (×2); C to 2 Mo", "H*": "H to 3 Mo", "CO2*": "O to 2 Mo (×2); C to 2 Mo"}, "along_the_path": {"before": {"eV_against_the_top_on_the_structures_mesh": -0.72, "parting_C2–H3_Å": 1.1, "bonded": "O to 2 Mo (×2); C to 2 Mo"}, "top": {"eV_against_the_top_on_the_structures_mesh": 0.0, "parting_C2–H3_Å": 1.59, "bonded": "O to 2 Mo; C to 3 Mo; H to 1 Mo; O to 1 Mo"}, "after": {"eV_against_the_top_on_the_structures_mesh": -0.8, "parting_C2–H3_Å": 3.12, "bonded": "O to 2 Mo; C to 3 Mo; H to 3 Mo; O to 1 Mo"}}, "at_the_top": {"bonds_to_the_slab_Å": {"O1–Mo(s)": [2.19, 2.24], "C2–Mo(s)": [2.11, 2.43, 2.51], "H3–Mo(s)": [1.81], "O4–Mo(s)": [2.16]}, "own_bonds_Å": {"O1–C2": 1.37, "C2–O4": 1.29}, "bader_charge_e": -1.4, "bader_charges_e": {"O1": -1.08, "C2": 0.93, "H3": -0.15, "O4": -1.1}, "work_function_eV": {"clean": 4.84, "with_it": 5.08}, "d_band_centre_of_the_bonded_atoms_when_clean_eV": -0.21, "largest_move_of_a_slab_atom_Å": 0.24, "wavenumbers_cm-1": "775i 157 214 242 299 350 515 621 704 962 1261 1615", "structure_Å": "O1 0.00 0.00 1.71; C2 1.36 0.06 1.56; H3 1.66 1.60 1.76; O4 2.12 -0.78 2.18; Mo(s) 0.01 -1.36 -0.01; Mo(s) -0.92 1.25 0.10; Mo(s) 2.84 -1.33 0.23; Mo(s) 1.94 1.34 -0.01"}}, "run_times": ["a search for a fragment's poses with the learned potential PET-MAD (68 atoms): 319 s on 16 vCPUs (AMD EPYC).", "a search for a step's saddles with the learned potential PET-MAD (68 atoms): 406 s on 16 vCPUs (AMD EPYC).", "rev-vdW-DF2 search for a saddle and its ends in our DFT code, with the learned potential PET-MAD choosing the steps (68 atoms): 964 s on 16 vCPUs (AMD EPYC).", "rev-vdW-DF2 relaxation of a slab in our DFT code (64 atoms): 29 s on 16 vCPUs (AMD EPYC).", "rev-vdW-DF2 single point on a slab in our DFT code, with a search for lower electronic states, 3 runs (64 to 68 atoms): 19 to 351 s each on 16 vCPUs (AMD EPYC).", "r²SCAN+rVV10 single point on a slab in our DFT code, with a search for lower electronic states, 2 runs (64 to 68 atoms): 123 to 168 s each on 16 vCPUs (AMD EPYC).", "optB88-vdW single point on a slab in our DFT code, with a search for lower electronic states, 2 runs (64 to 68 atoms): 37 to 69 s each on 16 vCPUs (AMD EPYC).", "RPBE single point on a slab in our DFT code, with a search for lower electronic states, 2 runs (64 to 68 atoms): 32 to 55 s each on 16 vCPUs (AMD EPYC).", "searches for saddles and their ends with a learned potential, and not DFT (68 atoms): 7 s on one shared H100.", "rev-vdW-DF2 force constants of an adsorbate by finite differences in our DFT code (68 atoms): 475 s on 16 vCPUs (AMD EPYC)."]}